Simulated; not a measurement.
{"formula": "ZrCo2", "space_group": "Fd-3m", "property": "a calculation that gave no result", "of": "relaxed structure and ground state", "method": {"name": "r²SCAN-L", "program": "VASP 6.6.1", "in_general": "The crystal is relaxed with density functional theory in VASP, a plane-wave PAW code, using r²SCAN-L, a meta-GGA functional that takes the density's Laplacian in place of the orbitals' kinetic energy, with spin. DFT starts from a learned potential's guess (PET-MAD or PET-OMat) where that lies near the starting structure, and from the starting structure too where the guess goes far. A few collinear magnetic orders are tried wherever a moment survives, and the relaxation keeps the starting symmetry unless such an order lowers it. All this is at 0 K, for perfectly ordered crystals, without zero-point energy, spin–orbit coupling, a Hubbard U or long-range dispersion forces. VASP gives the energies, forces and stresses, and our own optimiser moves the atoms and the cell, with the stress corrected for the finite cutoff. With moments it converges badly in VASP at these settings. In our tests on 16 small magnets a tenth of its runs failed, and only four crystals had a result after four or more hours on 16 CPUs. Four elements that it doesn't take here converged in it to energies that seem too low by over 0.1 eV per atom, and a compound could do the same."}, "notes": ["Its times may leave out other runs that it had begun."], "structure": {"relaxed_in": null, "starting_structure": "a measured one from the Crystallography Open Database", "before_relaxation": {"space_group": "Fd-3m", "origin_choice": 2, "cell": {"a": 6.933}, "sites": [["Zr", "8a", 0.125, 0.125, 0.125], ["Co", "16d", 0.5, 0.5, 0.5]]}}, "notes_on_the_results": {"notes": ["The electrons settled in another state when the bands were calculated."]}, "run_times": {"this_calculation": ["VASP, r²SCAN-L single point, 7 runs (6 atoms): from 2.1 min (7×7×7 k-mesh, light settings) to 10 min (432 k-points, spin-polarised, light settings) on 4 vCPUs (AMD EPYC), summing to 45 min.", "VASP, r²SCAN-L single point, 7 runs (12 atoms, spin-polarised): from 8.2 min (216 k-points, light settings) to 89 min (256 k-points) on 16 vCPUs (AMD EPYC), summing to 6.3 h.", "The learned potential PET-OMat, finite-difference Hessian to precondition DFT's relaxation, 3 runs: from 10 s (6 atoms) to 14 s (12 atoms) on 4 vCPUs (AMD EPYC), summing to 35 s.", "VASP, r²SCAN-L relaxation, 2 runs (6 atoms, spin-polarised, 3 steps): 13 min (6×6×6 k-mesh) and 19 min (8×8×8 k-mesh) on 16 vCPUs (AMD EPYC).", "VASP, r²SCAN-L relaxation, with its SCF unconverged, 2 runs (12 atoms, 108 k-points, spin-polarised): 79 to 94 min each on 16 vCPUs (AMD EPYC).", "VASP, check of an input that wasn't run, unfinished, 2 runs: 2 to 3 s each on 16 vCPUs (AMD EPYC).", "VASP, r²SCAN-L single point with band energies, 3 runs (6 atoms, 8×8×8 k-mesh, bands at 68 k-points, spin-polarised): 3.4 to 5.3 min each on 16 vCPUs (Intel Xeon), summing to 14 min.", "Together these used 163 vCPU-hours."]}}